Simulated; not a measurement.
{"formula": "Cr2TiSe4", "space_group": "C2/m", "property": "magnetocrystalline anisotropy and orbital moments", "method": {"name": "r²SCAN with spin–orbit coupling, in the projected form, by second variation, summed by tetrahedra, without the spins' canting", "program": "dft", "known_error": "On 20 ferromagnetic metals in our tests, given their measured structures and orders, it had the measured easy direction for 16 and the anisotropy constant within a factor of two for 10, but another order can reverse its sign. r²SCAN has no unique form for spins that can tilt. On 60 random magnets with small cells, in the DFT code but with smearing, older PAW data and coarser k-meshes, the spin–orbit part in its multicollinear form, which we trust less, differed from the projected form's by a median of 21%, and had the other sign for 6."}, "notes": ["The anisotropy field is 2K/M, the magnetic hardness is √(K/μ₀M²), and the bound on the energy product is for a coercivity as large as that field.", "The anisotropy is for 0 K, and includes the dipolar energy. We haven't tested the orbital moments against measurements.", "An element's sites are numbered as they come in the structure.", "The remaining notes are on the crystal's structure and ground state.", "r²SCAN can give a metal moments that are too large, or that the real one lacks, and can choose the wrong order."], "caution": "The crystal's structure or ground state is in some doubt; see the notes after the results.", "structure": {"cell": {"a": 13.605, "b": 3.649, "c": 6.488, "beta": 117.96}, "sites": [["Cr", "4i", 0.2619, 0, 0.2783], ["Ti", "2a", 0, 0, 0], ["Se", "4i", 0.1266, 0, 0.4485], ["Se", "4i", 0.3658, 0, 0.0276]], "relaxed_in": "r²SCAN", "starting_structure": "a calculated one from the Materials Project"}, "values": {"anisotropy_constant_MJ_per_m3": 0.15, "anisotropy_energy_meV_per_magnetic_atom": 0.045, "easy_axis": "[1 0 0.97]", "hard_axis": "c", "direction_is_clear_of_the_k_point_error": true, "anisotropy_field_T": 0.59, "magnetic_hardness_parameter": 0.67, "bound_on_the_energy_product_kJ_per_m3": 85, "spin_magnetisation_T": 0.66, "orbital_moments_μB": {"spins along [1 0 0.97]": {"Ti": -0.033, "Se1": 0.008, "Se2": 0.005}, "spins along b": {"Ti": -0.019, "Se1": 0.006, "Se2": 0.005}}}, "ground_state": {"method": "r²SCAN", "program": "dft", "energy_above_hull_meV_per_atom": 0, "magnetic_order": "ferromagnetic"}, "notes_on_the_results": {"notes": ["Spin–orbit coupling is added to the collinear state by second variation. In r²SCAN the spin moments within atomic spheres are Cr 3.15, Ti 1.15, Se1 −0.13, Se2 −0.09 μB. The magnetic atoms are taken to be those of Cr and Ti.", "The easiest direction is [1 0 0.97]. Spins along b cost 0.045 meV per magnetic atom more, and along c, the hardest, 0.057. The barrier between the first two is K = 0.154 MJ/m³, to within about 0.014 from the k-points and how they are summed.", "In meV per magnetic atom, the energy along b less that along [1 0 0.97] is made of +0.057 from spin–orbit coupling in second variation with smearing, +0.005 from removing the smearing and −0.017 from the dipolar fields between the atoms (without a sample's shape). Half the change in each element's spin–orbit energy is Cr +0.005, Ti +0.014, Se +0.037. That splits what two elements cause together equally between them, and would add up to the first part if second order were exact.", "Orbital moments are means over a site's atoms, projected on orthogonalised (Löwdin) atomic orbitals, in second variation, and positive where parallel to the atom's spin.", "The dipolar part is summed over the spin density of the run without spin–orbit coupling. It leaves out each atom's field on itself, taking an atom to be all the points that lie nearest to it.", "In its projected form, r²SCAN sees the spin density only along the direction that is being tested, so a tilt of the spins away from that direction has no exchange field. Symmetry lets the spins cant when they lie along some of these directions. The projected form leaves out the energy of that canting, which can exceed the whole anisotropy, and reverse its sign.", "The finest k-mesh has 2,400 points. The directions' energies are summed on it by tetrahedra, which have no smearing but converge more slowly with the k-mesh. The density, the spin and orbital moments and the elements' shares have a Gaussian smearing of 0.1 eV. The PAW data and the cutoff, of 528 eV, are the defaults of the DFT code.", "The remaining notes are on the crystal's structure and ground state.", "The ground state's bands, in r²SCAN, touch or overlap only slightly, and that functional can close a real gap."]}, "run_times": {"this_property": ["r²SCAN single point (7 atoms, 300 k-points, spin-polarised): 19 s on 4 vCPUs (AMD EPYC).", "NumPy and SciPy, dipolar sum over the spin density: 2 s on 4 vCPUs (AMD EPYC).", "r²SCAN single point with force-theorem magnetic anisotropy, continued from the converged state (7 atoms, 300 k-points, 2,400-point k-mesh for the non-self-consistent bands, spin-polarised): 3.0 min on 4 vCPUs (AMD EPYC).", "Together these used 13 vCPU-minutes."]}}